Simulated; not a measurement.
{"formula": "K4CoMo4O15", "space_group": "P-1", "property": "magnetic ordering temperature, exchange couplings and magnons", "method": {"name": "r²SCAN+U (U = 2.3 eV on Co and 2.7 eV on Mo) fit to collinear orders' energies, with a classical Monte Carlo", "program": "The DFT code and UppASD 6.0.2", "known_error": "On oxides and fluorides with a U it was mostly too low, and came within a quarter of the measured ordering temperature for 7 of 9 in our first test but only 1 of 11 in a second, where it gave 0.1 to 2 times the measured one, and it was far too high for a ferromagnetic iodide."}, "notes": ["The couplings are from the energies of collinear orders, with the relaxed crystal held. 11 runs were made, in cells of up to 96 atoms. The k-meshes have 9 to 18 points.", "The Curie–Weiss temperature is much rougher than an ordering temperature, and can have the wrong sign where couplings compete.", "A coupling's neighbours are the number of such pairs that an atom of its first site has, on average.", "With the same couplings, quantum spins S would have mean-field and Curie–Weiss temperatures (S + 1)/S times as large as these classical ones.", "With a U the couplings and magnons may still be too strong. Classical spins order too low, which can hide that in the temperature.", "The remaining notes are on the crystal's structure and ground state.", "The crystal's structure is within 0.1 Å of space group P-3.", "In our tests on oxides, the gap in r²SCAN with a U missed measured ones by 0.5 eV on average, and was about as often too wide as too narrow.", "r²SCAN+U can choose the wrong magnetic order, or give one to a crystal that really has none.", "With a U, an order of the d orbitals can distort a crystal far more than it really does."], "caution": "Some of these results are doubtful; see the notes after them.", "structure": {"cell": {"a": 8.163, "b": 10.295, "c": 10.299, "alpha": 119.96, "beta": 90.04, "gamma": 90}, "sites": [["K", "1a", 0, 0, 0], ["K", "1d", 0.5, 0, 0], ["K", "2i", 0.1381, 0.0926, 0.6973], ["K", "2i", 0.139, 0.3033, 0.3962], ["K", "2i", 0.1388, 0.6047, 0.9075], ["Co", "2i", 0.4717, 0.3316, 0.6663], ["Mo", "2i", 0.1457, 0.6665, 0.3335], ["Mo", "2i", 0.3645, 0.3411, 0.014], ["Mo", "2i", 0.3643, 0.9862, 0.3262], ["Mo", "2i", 0.3652, 0.6741, 0.6604], ["O", "2i", 0.054, 0.5197, 0.3454], ["O", "2i", 0.0539, 0.6547, 0.175], ["O", "2i", 0.0539, 0.825, 0.48], ["O", "2i", 0.2104, 0.2186, 0.0056], ["O", "2i", 0.2114, 0.7887, 0.7828], ["O", "2i", 0.2106, 0.994, 0.2114], ["O", "2i", 0.3406, 0.1476, 0.5084], ["O", "2i", 0.341, 0.3628, 0.8531], ["O", "2i", 0.342, 0.4919, 0.6391], ["O", "2i", 0.3442, 0.8146, 0.3352], ["O", "2i", 0.3448, 0.5215, 0.1857], ["O", "2i", 0.3448, 0.666, 0.48], ["O", "2i", 0.4402, 0.2606, 0.27], ["O", "2i", 0.441, 0.0096, 0.7386], ["O", "2i", 0.4413, 0.7292, 0.9909]], "relaxed_in": "r²SCAN+U (U = 2.3 eV on Co and 2.7 eV on Mo)", "starting_structure": "a measured one from the Crystallography Open Database"}, "values": {"neel_temperature_K": 0.89, "mean_field_temperature_K": 2.8, "curie_weiss_temperature_K": -2.8, "model_keeps_the_order": true, "magnon_bandwidth_meV": 0.48, "fastest_magnon_speed_km_per_s": 0.34, "mean_spins_with_what_they_induce_μB": {"Co": 3.0}, "chief_couplings": [{"pair": "Co–Co", "distance_Å": 5.93, "neighbours": 1, "spins": "opposed", "J_meV": -0.26}, {"pair": "Co–Co", "distance_Å": 5.98, "neighbours": 1, "spins": "opposed", "J_meV": -0.34}, {"pair": "Co–Co", "distance_Å": 5.98, "neighbours": 1, "spins": "opposed", "J_meV": -0.12}]}, "ground_state": {"method": "r²SCAN+U", "program": "dft", "energy_above_hull_meV_per_atom": 0, "magnetic_order": "antiferromagnetic"}, "notes_on_the_results": {"notes": ["They are fitted to E = −Σ J e·e over pairs of unit vectors, so a positive J favours parallel spins. There are 4 couplings, out to 8.2 Å, which take in those of longer bonds. Of the couplings, 1 is too small to tell from none, and taken as none. The fit misses the energies by 0.00 meV per spin, where those energies span 0.72 meV per spin.", "All of one atom's couplings add up to: Co +0.72 meV. In such a sum each counts as positive where it favours this order. In the model, parallel spins lie 0.72 meV per spin above this order, with the structure held.", "In the model this order is stable against every small turn, so no spiral, canting or other order lies lower.", "In one direction its order has next to no stiffness, since its layers or chains are hardly coupled or since couplings cancel, and a lone layer or chain of such spins never quite orders. So the Monte Carlo's figure is only an estimate: the temperature at which the order spreads across the finite sample that was simulated, or across one of its layers. Whether and where the real crystal orders would depend on its anisotropy and on quantum fluctuations, which are left out.", "The magnons are from linear spin-wave theory without anisotropy. The long waves' speed in the slowest direction couldn't be settled.", "The remaining notes are on the crystal's structure and ground state.", "The crystal's relaxation began in space group P-3 with 48 atoms in the primitive cell, and didn't keep that symmetry."]}, "run_times": {"this_property": ["r²SCAN+U single point, 11 runs (spin-polarised): from 27 s (48 atoms, 18 k-points) to 88 s (96 atoms, 12 k-points) on 16 vCPUs (AMD EPYC), summing to 12 min.", "UppASD, classical Heisenberg Monte Carlo temperature scan with the model's ground state and spin waves (2 spins and 3 couplings per cell, supercells of some thousands of spins): 27 s on 16 vCPUs (AMD EPYC).", "Together these used 3.2 vCPU-hours."]}}